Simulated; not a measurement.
{"series": "decomposition of an adsorbed fragment, as the crystal changes (reaction: Si₂H₅* → SiH(SiH₃)* + H*; face: (001)-2×1; cover of the other sites: none; other atom's group: H; strain: that of growth on Si; at the two atoms of one dimer (Si–Si₂H₅ and Si–H))", "what_changes": "the crystal", "about": "These values are gathered from the members' own records, and the series may have further members that aren't given here. A pair of members is compared in the methods that have both. The methods disagree on it if two put it in opposite orders, each by more than any stated margin, and it's otherwise too close to tell if one is within that margin. Signs are counted likewise. A percentage is null where the mean size is within the margin. Agreement between methods doesn't show that they're right.", "quantities": [{"quantity": "the reaction energy, in eV", "methods_and_checks": ["Plane-wave PAW DFT on slabs in the DFT code, with no zero-point terms. A learned potential proposed the structures, r²SCAN+rVV10 converged them, and any other method is a single point on those. This sort of step missed our check against measurements. Against a barrier that we estimated from the measured lifetime of SiH₃ on Si(001) and an assumed prefactor, with zero-point terms added and the lowest of our mechanisms, r²SCAN+rVV10 was 0.34 eV too low (36% of its size). On the same structures the error was 0.34 eV (37%) in HSE06-D3(BJ), 0.53 eV (56%) in rev-vdW-DF2, 0.40 eV (43%) in RPBE. RPBE has no dispersion term, so can put a state that dispersion binds, as it does a large adsorbed molecule, far too high. The methods' agreement is therefore also counted without it."], "members": [{"member": "Si", "note": "Its own record lists a doubt. In one of its states a bare dimer is flat, and the methods disagree on what that costs.", "r²SCAN+rVV10": -0.76, "HSE06-D3(BJ)": -0.68, "rev-vdW-DF2": -0.64, "RPBE": -0.71}, {"member": "Si₀.₅Ge₀.₅", "note": "Its own record lists a doubt.", "r²SCAN+rVV10": -0.56, "HSE06-D3(BJ)": -0.54, "rev-vdW-DF2": -0.38, "RPBE": -0.4}], "agreement": {"margin": 0.03, "all methods but RPBE": {"on_each_member's_sign": {"agree": 2, "disagree": 0}, "on_each_pair's_order": {"agree": 1, "disagree": 0}}, "all methods": {"on_each_member's_sign": {"agree": 2, "disagree": 0}, "on_each_pair's_order": {"agree": 1, "disagree": 0}}, "HSE06-D3(BJ) against r²SCAN+rVV10": {"on_each_member's_sign": {"agree": 2, "disagree": 0}, "on_each_pair's_order": {"agree": 1, "disagree": 0}, "mean_difference": 0.05, "mean_absolute_difference_as_percent_of_the_mean_size": 7.6, "mean_absolute_difference_in_changes_between_members_as_percent_of_their_mean_size": 30.0}, "rev-vdW-DF2 against r²SCAN+rVV10": {"on_each_member's_sign": {"agree": 2, "disagree": 0}, "on_each_pair's_order": {"agree": 1, "disagree": 0}, "mean_difference": 0.15, "mean_absolute_difference_as_percent_of_the_mean_size": 22.7, "mean_absolute_difference_in_changes_between_members_as_percent_of_their_mean_size": 30.0}, "RPBE against r²SCAN+rVV10": {"on_each_member's_sign": {"agree": 2, "disagree": 0}, "on_each_pair's_order": {"agree": 1, "disagree": 0}, "mean_difference": 0.105, "mean_absolute_difference_as_percent_of_the_mean_size": 15.9, "mean_absolute_difference_in_changes_between_members_as_percent_of_their_mean_size": 55.0}}}]}